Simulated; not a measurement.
{"formula": "Sc2HfAl9", "space_group": "P4/mmm", "property": "orbital make-up of the electronic states", "method": {"name": "r²SCAN, with Löwdin's projections of the states", "program": "our DFT code", "known_error": "In our tests on 61 crystals, our DFT code and VASP agreed within 0.05 eV on a centre and 1 point on a share nine times in ten, but another choice of orbitals often changes a share by 10 to 60% of itself, and typically moves a centre by 0.1 eV, or by 0.3 for an early metal's d and 0.7 for a metal's p."}, "notes": ["Our DFT code projects the states on free atoms' orbitals, made orthogonal by Löwdin's method, and our own script averages over energy, so counts and shares are approximate.", "A shell's centre is the mean energy of the middle 80% of its filled states, over all its element's atoms, and its marks are the means around their 10% and 90% points. Its count includes its share of the bonds, so a formally empty shell has one too.", "Energies are from the Fermi level, and states are counted down to −17 eV. A shell may have gaps between its marks, so its centre is a mean and needn't be a level. Weight in a distant band can pull a mark far out, and the centre too.", "Densities of states are of both spins, and are converged to about 5%, except beside narrow peaks and in dips. Those at the Fermi level are averaged over about 0.1 eV, so beside a steep edge they take in its tail.", "The rest of the states lies in shells that aren't named, such as most elements' outer s, or in no orbital, as between the atoms. Most metals' empty p shells aren't projected on, so their neighbours' counts and shares take in part of that weight.", "The d shell of Sc is wide enough to take in part of the neighbours' states, so its weight in the filled states and at the Fermi level can be too high.", "These states are calculated without spin–orbit coupling, which would split Hf 5d."], "values": {"filled_shells": {"Sc 3d": {"electrons_per_atom": 2.2, "centre_eV": -2.19, "lower_mark_eV": -5.3, "upper_mark_eV": -0.4}, "Hf 5d": {"electrons_per_atom": 3.6, "centre_eV": -2.86, "lower_mark_eV": -6.0, "upper_mark_eV": -0.7}, "Al 3p": {"electrons_per_atom": 2.2, "centre_eV": -3.86, "lower_mark_eV": -8.0, "upper_mark_eV": -1.2}}, "states_at_the_fermi_level_per_eV_per_atom": 0.3, "mean_states_per_eV_per_atom_in_ranges_from_the_fermi_level": {"−1.5 to 0 eV": 0.3, "−0.3 to 0 eV": 0.3, "0 to 0.3 eV": 0.28, "0 to 1.5 eV": 0.48}, "shares_at_the_fermi_level_percent": {"Al 3p": 40, "Sc 3d": 25, "Hf 5d": 15, "the rest": 20}, "states_at_the_fermi_level_per_eV_per_atom_of_its_element": {"Sc 3d": 0.45, "Hf 5d": 0.55, "Al 3p": 0.16}}, "structure": {"cell": {"a": 4.08, "c": 12.206}, "sites": [["Sc", "2g", 0, 0, 0.3325], ["Hf", "1a", 0, 0, 0], ["Al", "1c", 0.5, 0.5, 0], ["Al", "2e", 0, 0.5, 0.5], ["Al", "2h", 0.5, 0.5, 0.3329], ["Al", "4i", 0, 0.5, 0.1666]], "relaxed_in": "r²SCAN", "starting_structure": "a calculated one from the Alexandria database"}, "ground_state": {"method": "r²SCAN", "program": "our DFT code", "energy_above_hull_meV_per_atom": 4, "magnetic_order": "none"}, "notes_on_the_results": {"notes": ["Within 1.5 eV of the Fermi level the density of states, per eV and atom and averaged over about 0.1 eV, is highest (0.65) at +0.85 eV. Within 1.5 eV of the Fermi level it is lowest (0.26) at +0.05 eV."]}, "run_times": {"this_property": ["Our DFT code, r²SCAN single point with density of states (12 atoms, 243 k-points, 1,536-point k-mesh for the density of states): 12 s on 16 vCPUs (AMD EPYC)."]}}